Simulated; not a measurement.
{"formula": "Na4CrNp3N8", "space_group": "C2/m", "property": "relaxed structure and formation energy", "method": {"name": "r²SCAN", "program": "dft", "known_error": "On compounds of Pa to Cm in our tests, with or without rVV10, it missed over 50 measured formation enthalpies by 0.07 to 0.08 eV per atom and 147 volumes by 2.2% on average. Its competing phases and elements may have used any of our builds."}, "notes": ["A learned potential took the relaxation's first steps, and DFT finished it. No distortion of lower symmetry was looked for, except any that an order of spins or orbitals brings, so the crystal may be unstable against one.", "In our tests the cohesive energies of 22 transition metals missed by 0.4 eV per atom on average, and a compound carries its elements' errors in proportion.", "In our tests the cohesive energies of Th to Cm missed by up to 1 eV per atom.", "A label such as Na1 counts that element's sites, in the structure's order.", "Our list of phases has no other structure of this formula, so none was compared.", "A partly filled 5f shell has several states in r²SCAN, and a calculation can end in one that is up to 0.1 eV per atom above the lowest, with another gap and another ranking of the magnetic orders. In our tests, r²SCAN's volumes for metals with moments on uranium, plutonium or americium ran from 6% too small to 15% too large. An order of the 5f electrons can distort a crystal far more here than it really does: in our tests it strained a cubic one by 3.5%.", "The moments on neptunium are the spins alone, without the orbital moment, which opposes the spin and is usually as large or larger. The real moments on neptunium, and their order, may be quite different, and in many such metals they vanish.", "Neptunium has no stable isotope, so this crystal is radioactive.", "r²SCAN can give a metal moments that are too large, or that the real one lacks, and can choose the wrong order."], "caution": "Some of these results are doubtful; see the notes after them.", "values": {"formation_energy_eV_per_atom": -0.947, "energy_above_hull_meV_per_atom": 63, "cohesive_energy_eV_per_atom": 4.65, "band_gap_eV": 0.0, "states_at_fermi_level_per_eV_per_atom": 0.06, "unenhanced_sommerfeld_coefficient_mJ_per_K2_per_mol_of_atoms": 0.13, "density_g_per_cm3": 7.38, "volume_Å3_per_atom": 13.6, "magnetic_order": "ferromagnetic", "kind_of_order_is_decided_in_this_method": false, "net_moment_μB_per_formula_unit": 7.0, "formation_energy_with_spin_orbit_eV_per_atom": -0.989, "band_gap_with_spin_orbit_eV": 0.0, "states_at_fermi_level_with_spin_orbit_per_eV_per_atom": 0.07, "dimensions_of_bonding": 3, "is_polar": false, "nearest_neighbours_Å": {"Np–N": 2.03, "Cr–N": 2.17, "Na–N": 2.55}, "neighbours": {"Na1 and Na2": "6 N at 2.55 to 2.65 Å [NaN₆ octahedron, angles 79 to 101°]", "Na3": "6 N (2 at 2.56, 2 at 2.60 and 2 at 2.65 Å) [NaN₆ octahedron, angles 78 to 102°]", "Cr": "6 N (2 at 2.17 and 4 at 2.22 Å) and 6 Np (4 at 3.33 and 2 at 3.40 Å) [CrN₆ octahedron, angles 79 to 101°]", "Np1": "6 N (2 at 2.03 and 4 at 2.25 Å) and 4 Np at 3.33 Å [NpN₆ octahedron, uneven bonds, angles 81 to 99°]", "Np2": "6 N (2 at 2.11, 2 at 2.21 and 2 at 2.31 Å), 2 Cr at 3.33 Å, 4 Np (2 at 3.33 and 2 at 3.40 Å) and 6 Na (4 at 3.39 and 2 at 3.43 Å) [NpN₆ octahedron, angles 79 to 101°]", "N1 and N3": "1 Cr at 2.17 to 2.22 Å, 2 Np at 2.11 to 2.25 Å and 3 Na at 2.55 to 2.65 Å", "N2": "3 Np (1 at 2.03 and 2 at 2.31 Å) and 3 Na (2 at 2.56 and 1 at 2.65 Å)"}, "shortest_distances_of_other_pairs_Å": {"Na–Na": 3.33, "Na–Cr": 3.39}, "lowest_mixture_of_other_formulas": [{"formula": "NaNpN2", "space_group": "C2/m", "share_of_atoms": 0.75, "formation_energy_eV_per_atom": -1.157, "structure_is_from": "OQMD"}, {"formula": "Na4Cr2N5", "space_group": "P2_1/c", "share_of_atoms": 0.172, "formation_energy_eV_per_atom": -0.51, "structure_is_from": "our own calculations"}, {"formula": "CrN", "space_group": "Fm-3m", "share_of_atoms": 0.062, "formation_energy_eV_per_atom": -0.862, "structure_is_from": "the Materials Project"}, {"formula": "N2", "space_group": "Pa-3", "share_of_atoms": 0.016, "formation_energy_eV_per_atom": -0.016, "structure_is_from": "the Materials Project"}], "energy_above_that_mixture_meV_per_atom": 63}, "structure": {"cell": {"a": 11.459, "b": 6.794, "c": 6.855, "beta": 125.36}, "sites": [["Na", "2a", 0, 0, 0], ["Na", "2b", 0, 0.5, 0], ["Na", "4e", 0.25, 0.25, 0], ["Cr", "2c", 0, 0, 0.5], ["Np", "2d", 0, 0.5, 0.5], ["Np", "4f", 0.25, 0.25, 0.5], ["N", "4i", 0.2301, 0, 0.6846], ["N", "4i", 0.2826, 0, 0.3064], ["N", "8j", 0.0254, 0.247, 0.3152]], "relaxed_in": "r²SCAN", "before_relaxation": {"source": "a calculated one from the Alexandria database", "space_group": "R-3m", "cell": {"a": 6.716, "c": 16.922}, "sites": [["Na", "3a", 0, 0, 0], ["Na", "9e", 0.5, 0, 0], ["Cr", "3b", 0, 0, 0.5], ["Np", "9d", 0.5, 0, 0.5], ["N", "6c", 0, 0, 0.2293], ["N", "18h", 0.1657, 0.8343, 0.1057]]}}, "notes_on_the_results": {"notes": ["The values with spin–orbit coupling rest on a further run, with no atom moved and the spins started along c. All the others leave it out. With Pa to Cm we haven't tested the coupling's effect on the formation energy against measurement, and it can differ much between functionals and between programs. The coupling's change in the states at the Fermi level is only rough, above all near a band's edge, since its tetrahedra aren't corrected for the bands' curvature.", "The hull is built from a list of measured and predicted phases of these elements, in the same method. Most of those were relaxed by a learned potential and then loosely by DFT, which in a few left the potential's cell as it was. Where a further search of such a phase's structure and magnetic order ended lower and lowers the hull, that result counts.", "The states at the Fermi level are averaged over about 0.1 eV. Its bands overlap so little that this average may be what gives it most of them, so they and the Sommerfeld coefficient are only rough.", "The crystal's relaxation began in space group R-3m with 16 atoms in the primitive cell, and didn't keep that symmetry.", "Through their 6 N, Na1 and Na3 each share edges with 6 Na, 2 Cr and 4 Np, and corners with 6 Np. Through its 6 N, Na2 shares edges with 6 Na and 6 Np, and corners with 6 Cr. Through its 6 N, Cr shares edges with 6 Na and 6 Np, and corners with 6 Na. Through its 6 N, each Np shares edges with 6 Na, 2 Cr and 4 Np, and corners with 6 Na.", "The formation energy is relative to bcc Na, antiferromagnetic bcc Cr, α-Np and N₂ molecules.", "The magnetic order is undecided, since the lowest states are too close to rank with confidence.", "Any gap is under 0.05 eV, as the valence and conduction bands touch or nearly do. DFT can miss strong correlation in the 5f bands of neptunium, so the real states at the Fermi level may be quite different.", "With spin–orbit coupling any gap is at most 0.02 eV.", "Its bands, in r²SCAN, touch or overlap only slightly, and that functional can close a real gap."]}, "run_times": {"relaxation_and_ground_state": ["The learned potential PET-OMat, first guess at the structure, which DFT may not use (16 atoms): 9 s on 4 vCPUs (Intel Xeon).", "r²SCAN single point, 2 runs (16 atoms): 51 s (50 k-points, spin-polarised) and 71 s (196 k-points, light settings) on 4 vCPUs (Intel Xeon).", "r²SCAN single point, 31 runs (spin-polarised): from 14 s (16 atoms, 196 k-points, light settings) to 28 min (32 atoms, 512 k-points) on 16 vCPUs, summing to 1.8 h.", "r²SCAN single point, 2 runs (64 atoms, spin-polarised): 14 min (64 k-points, light settings) and 37 min (256 k-points) on 32 vCPUs (Intel Xeon).", "r²SCAN relaxation, 7 runs (spin-polarised): from 3.1 min (16 atoms, 6×6×6 k-mesh, 6 steps) to 39 min (32 atoms, 48 k-points, 20 steps) on 16 vCPUs (Intel Xeon), summing to 1.7 h.", "r²SCAN single point with band energies, 5 runs (16 atoms, 1,024 k-points, spin-polarised): from 4.7 min (bands at 45 k-points) to 6.9 min (bands at 291 k-points) on 16 vCPUs (Intel Xeon), summing to 27 min.", "r²SCAN single point with density of states (16 atoms, 100 k-points, 800-point k-mesh for the density of states, spin-polarised): 60 s on 16 vCPUs (Intel Xeon).", "r²SCAN+SOC single point with density of states (16 atoms, 100 k-points, 800-point k-mesh for the density of states): 10 min on 16 vCPUs (Intel Xeon).", "r²SCAN+SOC single point with band energies (16 atoms, 100 k-points, bands at 14 k-points): 4.1 min on 16 vCPUs (Intel Xeon).", "Together these used 96 vCPU-hours."]}}